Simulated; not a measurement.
{"formula": "Ca10(AsO4)6(CO3)", "space_group": "P1", "property": "electric field gradients and quadrupole couplings", "method": {"name": "r²SCAN", "program": "dft", "known_error": "In our tests on 74 crystals, 83 quadrupole couplings of various elements lay typically 10% from the measured ones, and within 25% four times in five, though small ones can be far off."}, "notes": ["The gradients are for atoms at rest. Vzz is the tensor's principal value of largest size. A coupling is the size of eQVzz/h, for the isotope's tabulated quadrupole moment Q (Stone, IAEA, INDC(NDS)-0833, 2021). A site's number counts its element's sites in the structure's order.", "The remaining notes are on the crystal's structure and ground state.", "The gap in r²SCAN is typically 20 to 30% too narrow, by our tests."], "caution": "Some of these results are doubtful; see the notes after them.", "structure": {"cell": {"a": 6.97, "b": 9.68, "c": 9.926, "alpha": 60.51, "beta": 88.68, "gamma": 88.43}, "sites": [["Ca", "1a", 0, 0, 0], ["Ca", "1a", -0.0003, 0.4894, 0.2498], ["Ca", "1a", 0.0011, 0.7183, 0.532], ["Ca", "1a", 0.2585, 0.3947, 0.9103], ["Ca", "1a", 0.2643, 0.0727, 0.6054], ["Ca", "1a", 0.5141, 0.9684, 0.2826], ["Ca", "1a", 0.5137, 0.4652, 0.5316], ["Ca", "1a", 0.5168, 0.7456, -0.0017], ["Ca", "1a", 0.7516, 0.0711, 0.5717], ["Ca", "1a", 0.7679, 0.4016, 0.9448], ["C", "1a", 0.2619, 0.735, 0.2555], ["As", "1a", 0.0008, 0.3273, 0.6361], ["As", "1a", 0.013, 0.0964, 0.2895], ["As", "1a", 0.0181, 0.7498, 0.8653], ["As", "1a", 0.4993, 0.3643, 0.2288], ["As", "1a", 0.5108, 0.129, 0.8862], ["As", "1a", 0.5073, 0.7086, 0.6595], ["O", "1a", 0.0331, 0.203, 0.3826], ["O", "1a", 0.0279, 0.55, 0.9459], ["O", "1a", 0.1038, 0.6741, 0.3283], ["O", "1a", 0.1914, 0.9601, 0.3456], ["O", "1a", 0.2224, 0.3405, 0.5601], ["O", "1a", 0.2347, 0.8304, 0.8416], ["O", "1a", 0.2602, 0.8284, 0.1101], ["O", "1a", 0.281, 0.1441, 0.9319], ["O", "1a", 0.303, 0.6203, 0.6541], ["O", "1a", 0.3226, 0.5023, 0.1729], ["O", "1a", 0.4245, 0.7048, 0.3247], ["O", "1a", 0.4912, 0.9085, 0.568], ["O", "1a", 0.4823, 0.2591, 0.1334], ["O", "1a", 0.5083, 0.246, 0.422], ["O", "1a", 0.5294, 0.049, 0.7682], ["O", "1a", 0.561, 0.6209, 0.8501], ["O", "1a", 0.5793, 0.3214, 0.7991], ["O", "1a", 0.6505, 0.0174, 0.042], ["O", "1a", 0.6756, 0.6589, 0.5651], ["O", "1a", 0.7033, 0.4688, 0.1602], ["O", "1a", 0.8121, 0.9896, 0.3634], ["O", "1a", 0.8361, 0.4062, 0.4932], ["O", "1a", 0.8745, 0.7841, 0.9865], ["O", "1a", 0.93, 0.8371, 0.6832], ["O", "1a", 0.9607, 0.128, 0.7325], ["O", "1a", 0.998, 0.2071, 0.0952], ["O", "1a", 0.9901, 0.4143, 0.7476]], "relaxed_in": "r²SCAN", "starting_structure": "a guess, made by putting other elements into another crystal's structure, and relaxing or resizing it with learned potentials"}, "values": {"sites": {"Ca1": {"Vzz_1e21_V_per_m2": -3.76, "asymmetry": 0.91, "isotope": "43Ca", "quadrupole_coupling_size_MHz": 3.71, "highest_NQR_line_MHz": 0.723}, "Ca2": {"Vzz_1e21_V_per_m2": -2.97, "asymmetry": 0.67, "isotope": "43Ca", "quadrupole_coupling_size_MHz": 2.93, "highest_NQR_line_MHz": 0.598}, "Ca3": {"Vzz_1e21_V_per_m2": -3.26, "asymmetry": 0.74, "isotope": "43Ca", "quadrupole_coupling_size_MHz": 3.22, "highest_NQR_line_MHz": 0.65}, "Ca4": {"Vzz_1e21_V_per_m2": -3.59, "asymmetry": 0.25, "isotope": "43Ca", "quadrupole_coupling_size_MHz": 3.54, "highest_NQR_line_MHz": 0.753}, "Ca5": {"Vzz_1e21_V_per_m2": -3.44, "asymmetry": 0.64, "isotope": "43Ca", "quadrupole_coupling_size_MHz": 3.4, "highest_NQR_line_MHz": 0.696}, "Ca6": {"Vzz_1e21_V_per_m2": -3.3, "asymmetry": 0.41, "isotope": "43Ca", "quadrupole_coupling_size_MHz": 3.25, "highest_NQR_line_MHz": 0.685}, "Ca7": {"Vzz_1e21_V_per_m2": 3.49, "asymmetry": 0.57, "isotope": "43Ca", "quadrupole_coupling_size_MHz": 3.45, "highest_NQR_line_MHz": 0.713}, "Ca8": {"Vzz_1e21_V_per_m2": -3.0, "asymmetry": 0.71, "isotope": "43Ca", "quadrupole_coupling_size_MHz": 2.96, "highest_NQR_line_MHz": 0.601}, "Ca9": {"Vzz_1e21_V_per_m2": -2.41, "asymmetry": 0.63, "isotope": "43Ca", "quadrupole_coupling_size_MHz": 2.38, "highest_NQR_line_MHz": 0.488}, "Ca10": {"Vzz_1e21_V_per_m2": 2.63, "asymmetry": 0.68, "isotope": "43Ca", "quadrupole_coupling_size_MHz": 2.59, "highest_NQR_line_MHz": 0.529}, "C": {"Vzz_1e21_V_per_m2": 3.27, "asymmetry": 0.11}, "As1": {"Vzz_1e21_V_per_m2": 2.76, "asymmetry": 0.26, "Vzz_axis": "at 67° to its shortest bond (to O)", "isotope": "75As", "quadrupole_coupling_size_MHz": 20.8, "highest_NQR_line_MHz": 10.5}, "As2": {"Vzz_1e21_V_per_m2": 1.46, "asymmetry": 0.92, "Vzz_axis": "at 87° to its shortest bond (to O)", "isotope": "75As", "quadrupole_coupling_size_MHz": 10.9, "highest_NQR_line_MHz": 6.19}, "As3": {"Vzz_1e21_V_per_m2": -3.11, "asymmetry": 0.28, "Vzz_axis": "at 28° to its shortest bond (to O)", "isotope": "75As", "quadrupole_coupling_size_MHz": 23.4, "highest_NQR_line_MHz": 11.8}, "As4": {"Vzz_1e21_V_per_m2": 1.85, "asymmetry": 0.99, "isotope": "75As", "quadrupole_coupling_size_MHz": 13.9, "highest_NQR_line_MHz": 8.03}, "As5": {"Vzz_1e21_V_per_m2": -2.88, "asymmetry": 0.5, "Vzz_axis": "at 28° to its shortest bond (to O)", "isotope": "75As", "quadrupole_coupling_size_MHz": 21.6, "highest_NQR_line_MHz": 11.3}, "As6": {"Vzz_1e21_V_per_m2": -1.76, "asymmetry": 0.88, "Vzz_axis": "at 38° to its shortest bond (to O)", "isotope": "75As", "quadrupole_coupling_size_MHz": 13.3, "highest_NQR_line_MHz": 7.44}, "O1": {"Vzz_1e21_V_per_m2": 11.6, "asymmetry": 0.12, "isotope": "17O", "quadrupole_coupling_size_MHz": 7.2, "highest_NQR_line_MHz": 2.15}, "O2": {"Vzz_1e21_V_per_m2": 12.1, "asymmetry": 0.11, "isotope": "17O", "quadrupole_coupling_size_MHz": 7.48, "highest_NQR_line_MHz": 2.24}, "O3": {"Vzz_1e21_V_per_m2": 12.3, "asymmetry": 0.91, "isotope": "17O", "quadrupole_coupling_size_MHz": 7.58, "highest_NQR_line_MHz": 2.04}, "O4": {"Vzz_1e21_V_per_m2": 11.9, "asymmetry": 0.07, "isotope": "17O", "quadrupole_coupling_size_MHz": 7.37, "highest_NQR_line_MHz": 2.21}, "O5": {"Vzz_1e21_V_per_m2": 12.1, "asymmetry": 0.04, "isotope": "17O", "quadrupole_coupling_size_MHz": 7.52, "highest_NQR_line_MHz": 2.25}, "O6": {"Vzz_1e21_V_per_m2": 12.7, "asymmetry": 0.17, "isotope": "17O", "quadrupole_coupling_size_MHz": 7.85, "highest_NQR_line_MHz": 2.34}, "O7": {"Vzz_1e21_V_per_m2": -11.3, "asymmetry": 0.92, "isotope": "17O", "quadrupole_coupling_size_MHz": 6.99, "highest_NQR_line_MHz": 1.87}, "O8": {"Vzz_1e21_V_per_m2": 12.7, "asymmetry": 0.14, "isotope": "17O", "quadrupole_coupling_size_MHz": 7.87, "highest_NQR_line_MHz": 2.35}, "O9": {"Vzz_1e21_V_per_m2": 11.8, "asymmetry": 0.14, "isotope": "17O", "quadrupole_coupling_size_MHz": 7.32, "highest_NQR_line_MHz": 2.19}, "O10": {"Vzz_1e21_V_per_m2": 12.2, "asymmetry": 0.1, "isotope": "17O", "quadrupole_coupling_size_MHz": 7.54, "highest_NQR_line_MHz": 2.26}, "O11": {"Vzz_1e21_V_per_m2": 11.8, "asymmetry": 0.99, "isotope": "17O", "quadrupole_coupling_size_MHz": 7.32, "highest_NQR_line_MHz": 1.94}, "O12": {"Vzz_1e21_V_per_m2": 12.8, "asymmetry": 0.16, "isotope": "17O", "quadrupole_coupling_size_MHz": 7.9, "highest_NQR_line_MHz": 2.36}, "O13": {"Vzz_1e21_V_per_m2": 11.5, "asymmetry": 0.08, "isotope": "17O", "quadrupole_coupling_size_MHz": 7.14, "highest_NQR_line_MHz": 2.14}, "O14": {"Vzz_1e21_V_per_m2": 12.5, "asymmetry": 0.11, "isotope": "17O", "quadrupole_coupling_size_MHz": 7.72, "highest_NQR_line_MHz": 2.31}, "O15": {"Vzz_1e21_V_per_m2": 12.2, "asymmetry": 0.21, "isotope": "17O", "quadrupole_coupling_size_MHz": 7.56, "highest_NQR_line_MHz": 2.25}, "O16": {"Vzz_1e21_V_per_m2": 11.9, "asymmetry": 0.14, "isotope": "17O", "quadrupole_coupling_size_MHz": 7.36, "highest_NQR_line_MHz": 2.2}, "O17": {"Vzz_1e21_V_per_m2": 11.5, "asymmetry": 0.15, "isotope": "17O", "quadrupole_coupling_size_MHz": 7.14, "highest_NQR_line_MHz": 2.13}, "O18": {"Vzz_1e21_V_per_m2": 12.5, "asymmetry": 0.13, "isotope": "17O", "quadrupole_coupling_size_MHz": 7.71, "highest_NQR_line_MHz": 2.31}, "O19": {"Vzz_1e21_V_per_m2": 12.3, "asymmetry": 0.05, "isotope": "17O", "quadrupole_coupling_size_MHz": 7.59, "highest_NQR_line_MHz": 2.28}, "O20": {"Vzz_1e21_V_per_m2": 11.2, "asymmetry": 0.12, "isotope": "17O", "quadrupole_coupling_size_MHz": 6.92, "highest_NQR_line_MHz": 2.07}, "O21": {"Vzz_1e21_V_per_m2": 11.0, "asymmetry": 0.12, "isotope": "17O", "quadrupole_coupling_size_MHz": 6.79, "highest_NQR_line_MHz": 2.03}, "O22": {"Vzz_1e21_V_per_m2": 12.4, "asymmetry": 0.1, "isotope": "17O", "quadrupole_coupling_size_MHz": 7.69, "highest_NQR_line_MHz": 2.3}, "O23": {"Vzz_1e21_V_per_m2": 12.3, "asymmetry": 0.14, "isotope": "17O", "quadrupole_coupling_size_MHz": 7.61, "highest_NQR_line_MHz": 2.27}, "O24": {"Vzz_1e21_V_per_m2": 11.6, "asymmetry": 0.1, "isotope": "17O", "quadrupole_coupling_size_MHz": 7.2, "highest_NQR_line_MHz": 2.16}, "O25": {"Vzz_1e21_V_per_m2": 11.5, "asymmetry": 0.19, "isotope": "17O", "quadrupole_coupling_size_MHz": 7.14, "highest_NQR_line_MHz": 2.13}, "O26": {"Vzz_1e21_V_per_m2": 12.4, "asymmetry": 0.15, "isotope": "17O", "quadrupole_coupling_size_MHz": 7.69, "highest_NQR_line_MHz": 2.3}, "O27": {"Vzz_1e21_V_per_m2": 12.8, "asymmetry": 0.25, "isotope": "17O", "quadrupole_coupling_size_MHz": 7.95, "highest_NQR_line_MHz": 2.36}}}, "ground_state": {"method": "r²SCAN", "program": "dft", "energy_above_hull_meV_per_atom": 0, "magnetic_order": "none"}, "notes_on_the_results": {"notes": ["By Löwdin's projections, As1's p orbital along the axis of Vzz holds 0.68 electrons, and the two across it 0.67 each on average; As3's p orbital along the axis of Vzz holds 0.67 electrons, and the two across it 0.68 each on average; As5's p orbital along the axis of Vzz holds 0.67 electrons, and the two across it 0.68 each on average. These counts move charge from anions to cations, so they compare only between sites with like neighbours, and to about 0.03 electron. In our tests an imbalance of under 0.2 electron followed the gradient poorly.", "Where the asymmetry is near 1, Vzz's sign and axis say little."]}, "run_times": {"this_property": ["r²SCAN single point with electric field gradients (44 atoms, 72 k-points): 56 s on 16 vCPUs (AMD EPYC).", "r²SCAN single point (44 atoms, 72 k-points): 93 s on 16 vCPUs (AMD EPYC).", "Together these used 40 vCPU-minutes."]}}